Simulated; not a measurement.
{"material": "amorphous SiO₂/largely crystalline HfO₂ with an oxide layer of 75% Mo and 25% V", "family": "dipole layers between amorphous silica and largely crystalline hafnia", "design": {"dopant": "V", "codopant": "Mo", "share": 75}, "added_cations_1e14_per_cm2": {"Mo": 5.44, "V": 1.81}, "method": "Learned potentials made this structure. NEP89 quenched the two films, and PET-MAD relaxed them, and then, with every mass set to 25 u, melted the middle of the stack at 5000 K, held it at 3200 K for 4.5 ps, cooled it to 1400 K in 9 ps and then to 100 K, and relaxed it. r²SCAN at 500 eV (PAW, Γ point, dipole correction) then relaxed it for up to 12 steps, towards 0.12 eV/Å. Atoms tagged 0 stayed where the potentials put them, and those tagged 2 moved as one body. The undoped stacks' and crystalline oxides' values were calculated beforehand in the DFT code, with the same PAW files. A threshold shift is the vacuum step of a blank, which is the same stack with a layer of HfO₂, less this stack's.", "check_against_measurements": "This method missed its check: for six elements, differences between mean shifts were 0.32 V off, where 0.25 was allowed and predicting no change gives 0.44. That supports a large change's direction, and not its size. The other quantities are unchecked. No measured shift was compared for Mo. No measured shift was compared for V.", "limits": "There is no silicon channel, gate metal or fixed charge, and the layer was put at the interface by hand. The potentials have no explicit long-range electrostatics. PET-MAD's energies favour large dipoles more than r²SCAN's do, so it probably exaggerates differences between layers. The slab's free faces can set its gap. The melt's height is fixed by an assumed volume for each oxide, which the added thickness mostly repeats.", "note": "This is one small glass. Its step scatters from glass to glass by 0.6 to 1.2 V, depending on the layer, so only the mean of many is a prediction. A state's shares are as the DFT code divides it among the atoms, and another division would give other shares.", "zero_of_the_shifts": "The blank only adds HfO₂ to HfO₂, which should shift nothing, yet its vacuum step lies 0.26 ± 0.05 V from that of the stack with no layer, for an unknown cause. So the zero of these shifts is unsure by about that much, and those from the blank were mostly more negative than the measured ones. This layer's mean shift is negative from the blank and positive from the stack with no layer, so the calculation doesn't show which way it moves a threshold.", "threshold_shift_of_all_cells_V": {"mean": -0.216, "standard_error": 0.086, "cells": 121, "mean_from_the_stack_with_no_layer": 0.033}, "r2SCAN": {"vacuum_step_hafnia_less_silica_eV": -2.082, "slab_gap_eV": 1.928, "highest_filled_state_shares": {"O": 0.96, "Si": 0.04, "Hf": 0.0, "Mo": 0.0, "V": 0.0}, "lowest_empty_state_shares": {"O": 0.29, "Si": 0.0, "Hf": 0.03, "Mo": 0.16, "V": 0.52}, "threshold_shift_V": -0.304, "largest_force_left_eV_per_angstrom": 1.018, "dopants": {"Mo": {"effective_coordination_number": 3.77, "oxygen_bond_angstrom": 1.77, "share_of_its_oxygens_on_Si": 0.25, "share_of_its_oxygens_on_Hf": 0.38}, "V": {"effective_coordination_number": 3.81, "oxygen_bond_angstrom": 1.722, "share_of_its_oxygens_on_Si": 0.0, "share_of_its_oxygens_on_Hf": 0.67}}, "Si_O_Si_bridges": 45, "oxygens_on_one_Si": 7, "O_O_bonds": 0}, "structure_from_the_learned_potentials": {"cell_angstrom": [10.5, 10.5, 31.0], "elements": "O Si Si Si O O O Si O O O Si Si O Si O Si Si Si O Si O O Si O O O Si Si O O O O O Si O O Si O O Si O O O O Si O O Si O O O O Si O Si O O O Si Si O O Si O O O O O O O O Hf O O Hf O O O O Hf O O Hf Hf O Hf O O O Hf O Hf O O O O O Hf O Hf O O O Hf O O Hf O O Hf Hf O O Hf O O O O Hf Hf O O O O Hf O Hf O O Hf O O O Hf O O O Hf O Hf O O Hf O O O Mo O O O Mo O O O Mo O O O O V O O O O O O Mo V Mo Mo O O O O", "tags": "1110001111100100011011100101100111000101100000110010101100000111001000012121221112122112221111122121211122121111212222112211112222121122222211211111111111111111111111111111111", "positions_angstrom": [[3.723, 0.844, 10.706], [3.644, 2.34, 11.266], [6.234, 7.59, 9.396], [1.159, 3.825, 6.187], [6.919, 7.622, 6.203], [6.469, 1.469, 6.424], [0.119, 4.131, 10.114], [9.472, 3.712, 11.158], [9.579, 0.759, 13.342], [8.526, 10.354, 11.154], [3.101, 9.843, 15.978], [8.874, 3.632, 6.513], [10.361, 4.846, 8.688], [3.294, 3.19, 14.642], [3.841, 4.795, 5.991], [1.033, 4.197, 7.774], [7.846, 0.888, 7.102], [7.895, 1.073, 10.247], [3.961, 9.725, 10.431], [4.77, 3.497, 5.592], [7.173, 5.554, 11.669], [0.342, 0.623, 10.827], [8.172, 0.853, 17.092], [8.081, 8.376, 7.087], [1.217, 0.791, 8.424], [6.678, 6.581, 10.554], [1.856, 8.238, 7.605], [2.019, 8.716, 11.979], [0.887, 10.233, 9.601], [8.982, 2.022, 6.806], [10.392, 9.069, 9.057], [5.238, 9.754, 17.748], [5.296, 8.71, 10.143], [2.102, 7.209, 12.608], [2.26, 1.358, 7.321], [3.602, 4.779, 7.59], [3.718, 9.927, 8.815], [8.948, 2.23, 13.607], [2.317, 4.683, 5.399], [8.726, 2.469, 10.44], [6.271, 2.617, 11.984], [7.567, 8.204, 8.646], [1.594, 2.268, 6.173], [10.159, 4.002, 5.561], [4.715, 6.122, 5.67], [6.066, 3.047, 6.475], [2.234, 2.644, 12.051], [6.434, 1.523, 10.779], [0.318, 7.854, 8.08], [0.245, 6.421, 8.854], [1.991, 9.158, 10.33], [8.157, 9.908, 6.546], [0.579, 9.292, 12.496], [4.162, 3.597, 8.533], [9.881, 3.239, 12.67], [2.17, 6.431, 14.035], [7.372, 3.883, 5.951], [3.384, 2.216, 8.134], [7.768, 0.681, 8.687], [3.17, 9.232, 7.438], [5.41, 7.195, 6.679], [3.934, 3.539, 10.149], [7.352, 9.002, 15.642], [9.944, 10.407, 12.024], [5.585, 6.609, 8.194], [2.811, 0.039, 6.545], [3.568, 9.214, 12.014], [9.612, 7.793, 6.96], [8.996, 4.578, 7.835], [4.389, 8.449, 6.747], [5.712, 3.369, 8.047], [0.962, 2.127, 18.246], [4.15, 0.091, 25.172], [1.771, 5.336, 22.002], [5.622, 0.092, 23.788], [3.363, 0.045, 21.553], [2.857, 8.848, 25.545], [8.142, 7.09, 23.593], [5.772, 1.182, 15.748], [6.77, 3.718, 19.964], [0.475, 1.539, 20.199], [8.146, 3.591, 23.594], [7.059, 8.537, 21.604], [4.15, 3.592, 25.175], [6.734, 5.344, 24.079], [4.834, 7.203, 19.844], [0.516, 5.626, 20.34], [5.617, 7.092, 23.785], [0.051, 1.841, 25.596], [0.05, 8.843, 25.598], [5.643, 2.052, 20.303], [8.419, 6.83, 16.989], [8.111, 3.633, 21.514], [6.905, 1.992, 21.88], [9.489, 5.218, 21.579], [2.897, 0.092, 23.587], [5.298, 8.84, 25.601], [1.602, 1.911, 21.897], [9.402, 3.591, 25.176], [5.093, 0.148, 20.217], [1.484, 5.346, 24.074], [1.815, 8.856, 21.884], [1.658, 3.831, 19.912], [2.009, 6.988, 20.007], [1.487, 1.843, 24.072], [0.366, 7.095, 23.783], [6.13, 8.92, 13.119], [6.737, 1.842, 24.081], [5.99, 1.834, 18.172], [4.373, 8.806, 21.674], [5.918, 8.862, 20.002], [8.255, 6.924, 21.466], [5.622, 3.592, 23.788], [6.927, 5.41, 21.943], [1.486, 8.844, 24.071], [0.371, 0.093, 23.782], [0.049, 5.343, 25.598], [5.295, 5.343, 25.601], [1.553, 7.451, 15.167], [2.964, 3.622, 21.498], [9.4, 7.092, 25.175], [8.148, 0.086, 23.595], [4.262, 5.229, 21.359], [5.1, 5.323, 17.736], [3.656, 5.951, 14.581], [0.917, 8.91, 20.025], [2.895, 3.594, 23.591], [9.405, 0.089, 25.174], [8.108, 5.344, 25.549], [8.111, 1.844, 25.55], [7.234, 2.585, 16.406], [2.855, 5.348, 25.544], [9.848, 9.202, 16.963], [0.861, 2.207, 14.707], [6.736, 8.842, 24.078], [2.89, 7.101, 23.589], [0.37, 3.594, 23.783], [2.858, 1.845, 25.544], [4.147, 7.094, 25.173], [5.299, 1.842, 25.601], [3.327, 7.093, 21.496], [4.177, 1.976, 21.709], [8.108, 8.841, 25.551], [5.523, 5.298, 19.719], [8.709, 2.674, 15.123], [5.781, 4.079, 15.533], [4.75, 2.444, 12.453], [7.231, 7.98, 13.95], [7.073, 6.245, 13.133], [7.564, 9.048, 18.759], [10.079, 5.387, 18.573], [2.492, 3.059, 18.231], [9.984, 7.492, 20.528], [10.068, 10.338, 20.108], [8.738, 8.444, 13.328], [8.214, 9.563, 17.132], [3.721, 7.271, 16.857], [3.457, 1.73, 17.468], [2.188, 0.134, 19.971], [2.413, 4.328, 17.126], [8.451, 5.671, 18.09], [6.12, 6.771, 15.507], [1.574, 8.688, 18.072], [4.085, 3.394, 19.54], [9.485, 2.72, 20.508], [7.413, 2.277, 13.056], [7.829, 4.186, 17.441], [4.961, 5.592, 15.931], [4.982, 0.778, 17.179], [1.845, 3.243, 13.802], [2.429, 8.377, 16.547], [6.353, 4.175, 11.569], [8.688, 5.113, 11.327], [1.316, 5.061, 13.886], [7.439, 6.29, 19.524]]}, "structure_after_r2SCAN": {"cell_angstrom": [10.5, 10.5, 31.0], "elements": "O Si Si Si O O O Si O O O Si Si O Si O Si Si Si O Si O O Si O O O Si Si O O O O O Si O O Si O O Si O O O O Si O O Si O O O O Si O Si O O O Si Si O O Si O O O O O O O O Hf O O Hf O O O O Hf O O Hf Hf O Hf O O O Hf O Hf O O O O O Hf O Hf O O O Hf O O Hf O O Hf Hf O O Hf O O O O Hf Hf O O O O Hf O Hf O O Hf O O O Hf O O O Hf O Hf O O Hf O O O Mo O O O Mo O O O Mo O O O O V O O O O O O Mo V Mo Mo O O O O", "tags": "1110001111100100011011100101100111000101100000110010101100000111001000012121221112122112221111122121211122121111212222112211112222121122222211211111111111111111111111111111111", "positions_angstrom": [[3.887, 0.896, 10.7], [3.723, 2.385, 11.258], [6.243, 7.603, 9.378], [1.159, 3.825, 6.187], [6.919, 7.622, 6.203], [6.469, 1.469, 6.424], [0.225, 4.14, 10.1], [9.55, 3.721, 11.093], [9.647, 0.827, 13.366], [8.398, 10.48, 11.198], [3.499, 10.367, 15.612], [8.874, 3.632, 6.513], [10.361, 4.846, 8.688], [3.385, 3.397, 14.445], [3.841, 4.795, 5.991], [1.033, 4.197, 7.774], [7.846, 0.888, 7.102], [7.892, 1.169, 10.222], [4.068, 9.791, 10.396], [4.77, 3.497, 5.592], [7.306, 5.663, 11.654], [0.196, 0.537, 10.854], [8.243, 1.044, 17.046], [8.081, 8.376, 7.087], [1.217, 0.791, 8.424], [6.635, 6.618, 10.581], [1.856, 8.238, 7.605], [2.062, 8.797, 11.898], [0.832, 10.258, 9.612], [8.982, 2.022, 6.806], [10.392, 9.069, 9.057], [5.339, 10.065, 17.455], [5.39, 8.792, 10.116], [2.14, 7.227, 12.368], [2.26, 1.358, 7.321], [3.602, 4.779, 7.59], [3.718, 9.927, 8.815], [9.024, 2.287, 13.574], [2.317, 4.683, 5.399], [8.816, 2.504, 10.363], [6.317, 2.746, 12.038], [7.567, 8.204, 8.646], [1.594, 2.268, 6.173], [10.159, 4.002, 5.561], [4.715, 6.122, 5.67], [6.066, 3.047, 6.475], [2.272, 2.7, 11.973], [6.475, 1.793, 10.726], [0.318, 7.854, 8.08], [0.245, 6.421, 8.854], [1.961, 9.222, 10.304], [8.157, 9.908, 6.546], [0.745, 9.417, 12.585], [4.162, 3.597, 8.533], [9.923, 3.326, 12.636], [2.27, 6.598, 13.85], [7.372, 3.883, 5.951], [3.384, 2.216, 8.134], [7.768, 0.681, 8.687], [3.17, 9.232, 7.438], [5.41, 7.195, 6.679], [4.005, 3.584, 10.154], [7.706, 9.306, 15.42], [9.832, 10.282, 12.118], [5.585, 6.609, 8.194], [2.811, 0.039, 6.545], [3.632, 9.25, 11.94], [9.612, 7.793, 6.96], [8.996, 4.578, 7.835], [4.389, 8.449, 6.747], [5.712, 3.369, 8.047], [0.926, 2.546, 17.814], [4.002, 0.51, 24.725], [1.65, 5.765, 21.564], [5.474, 0.511, 23.34], [3.172, 0.483, 21.102], [2.71, 9.268, 25.097], [7.995, 7.509, 23.145], [5.912, 1.355, 15.4], [6.68, 4.078, 19.517], [0.367, 1.981, 19.761], [7.998, 4.01, 23.146], [6.898, 8.943, 21.23], [4.002, 4.011, 24.727], [6.586, 5.763, 23.631], [4.711, 7.585, 19.444], [0.402, 6.018, 19.943], [5.47, 7.512, 23.337], [-0.097, 2.26, 25.148], [-0.097, 9.262, 25.15], [5.522, 2.433, 19.864], [8.52, 7.19, 16.618], [8.004, 4.043, 21.068], [6.799, 2.398, 21.439], [9.353, 5.666, 21.192], [2.749, 0.511, 23.139], [5.15, 9.259, 25.153], [1.492, 2.306, 21.453], [9.254, 4.01, 24.728], [4.874, 0.561, 19.782], [1.336, 5.765, 23.626], [1.653, 9.274, 21.379], [1.58, 4.229, 19.494], [1.856, 7.39, 19.536], [1.34, 2.262, 23.624], [0.218, 7.514, 23.335], [6.276, 8.985, 13.039], [6.59, 2.261, 23.633], [5.897, 2.137, 17.767], [4.203, 9.228, 21.246], [5.702, 9.278, 19.66], [8.165, 7.382, 21.017], [5.474, 4.012, 23.34], [6.771, 5.837, 21.438], [1.338, 9.263, 23.623], [0.223, 0.512, 23.334], [-0.099, 5.762, 25.15], [5.148, 5.762, 25.153], [1.844, 7.817, 14.896], [2.868, 4.032, 21.072], [9.252, 7.511, 24.727], [8.0, 0.505, 23.147], [4.136, 5.65, 21.005], [5.166, 5.648, 17.396], [3.79, 6.165, 14.338], [0.776, 9.342, 19.447], [2.747, 4.013, 23.143], [9.257, 0.508, 24.726], [7.961, 5.763, 25.101], [7.963, 2.263, 25.102], [7.244, 2.812, 16.214], [2.707, 5.767, 25.096], [9.987, 9.4, 17.316], [0.982, 2.367, 14.69], [6.588, 9.261, 23.63], [2.743, 7.52, 23.141], [0.222, 4.013, 23.335], [2.711, 2.264, 25.096], [3.999, 7.513, 24.726], [5.151, 2.261, 25.153], [3.152, 7.516, 21.044], [4.062, 2.389, 21.292], [7.961, 9.26, 25.103], [5.487, 5.716, 19.463], [8.834, 2.794, 15.078], [5.905, 4.29, 15.214], [4.795, 2.515, 12.476], [7.564, 8.254, 13.797], [7.626, 6.528, 13.039], [7.509, 9.269, 18.562], [10.036, 5.68, 18.168], [2.483, 3.429, 17.824], [9.875, 7.904, 20.071], [9.959, 10.78, 19.816], [8.962, 8.938, 12.987], [8.347, 9.786, 17.083], [4.076, 7.74, 16.469], [3.472, 2.117, 17.084], [2.039, 0.571, 19.486], [2.467, 4.721, 16.737], [8.43, 6.002, 17.704], [6.314, 7.01, 15.194], [1.962, 9.144, 17.631], [4.006, 3.813, 19.152], [9.397, 3.211, 20.03], [7.471, 2.3, 13.062], [7.818, 4.525, 17.074], [5.139, 5.834, 15.611], [4.904, 0.977, 16.689], [1.889, 3.384, 13.692], [2.803, 8.836, 16.141], [6.39, 4.365, 11.906], [8.717, 5.112, 11.116], [1.405, 5.23, 13.876], [7.419, 6.631, 19.111]]}, "run_times": ["melt and quench of 2 cells with the learned potential PET-MAD, 64 runs (175 atoms): 3,344 to 6,126 s each on 4 vCPUs (AMD EPYC, Intel Xeon).", "r²SCAN relaxation, 128 runs (175 atoms): 108 to 1,922 s each on 16 vCPUs (AMD EPYC, Intel Xeon).", "HSE06 single point, 3 runs (175 atoms): 608 to 1,364 s each on 16 vCPUs (AMD EPYC, Intel Xeon)."]}